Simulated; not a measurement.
{"formula": "ScFeRhSi2", "space_group": "I-4m2", "property": "magnetocrystalline anisotropy and orbital moments", "method": {"name": "r²SCAN with spin–orbit coupling, in the projected form, by second variation, summed by tetrahedra", "program": "dft", "known_error": "On 20 ferromagnetic metals in our tests, given their measured structures and orders, it had the measured easy direction for 16 and the anisotropy constant within a factor of two for 10, but another order can reverse its sign. r²SCAN has no unique form for spins that can tilt. On 60 random magnets with small cells, in the DFT code but with smearing, older PAW data and coarser k-meshes, the spin–orbit part in its multicollinear form, which we trust less, differed from the projected form's by a median of 21%, and had the other sign for 6. In the projected form, second variation came within 10% of self-consistent runs for 56 of the 58 of those that had both."}, "notes": ["In the calculated order, spins are opposed in half of the Fe–Fe pairs at 3.93 Å and in half at 5.53 Å. The real crystal's pattern can be another.", "The anisotropy is for 0 K, and includes the dipolar energy. We haven't tested the orbital moments against measurements.", "The remaining notes are on the crystal's structure and ground state.", "r²SCAN puts the magnetic metals Cr, Fe and Co too low in energy beside many of their compounds, so one that has been made can seem unstable, most of all where that element is among its competing phases.", "r²SCAN can give a metal moments that are too large, or that the real one lacks, and can choose the wrong order."], "caution": "The crystal's structure or ground state is in some doubt; see the notes after the results.", "structure": {"cell": {"a": 3.93, "c": 9.568}, "sites": [["Sc", "2a", 0, 0, 0], ["Fe", "2c", 0, 0.5, 0.25], ["Rh", "2d", 0, 0.5, 0.75], ["Si", "4e", 0, 0, 0.3764]], "relaxed_in": "r²SCAN", "starting_structure": "a calculated one from the Alexandria database"}, "values": {"anisotropy_constant_MJ_per_m3": 0.19, "anisotropy_energy_meV_per_magnetic_atom": 0.088, "easy_axis": "b", "hard_axis": "[102]", "direction_is_clear_of_the_k_point_error": true, "orbital_moments_μB": {"spins along b": {"Sc": -0.003, "Fe": 0.054, "Rh": 0.003}, "spins along [1 0 −0.08]": {"Sc": -0.003, "Fe": 0.052, "Rh": 0.0}}}, "ground_state": {"method": "r²SCAN", "program": "dft", "energy_above_hull_meV_per_atom": 64, "magnetic_order": "antiferromagnetic"}, "notes_on_the_results": {"notes": ["Spin–orbit coupling is added to the collinear state by second variation. In r²SCAN the spin moments within atomic spheres are Sc ±0.06; Fe ±1.45; Si ±0.03 and 0.00 μB.", "The easiest direction is b. Spins along [1 0 −0.08] cost 0.088 meV per magnetic atom more, and along [102], the hardest, 0.310. The barrier between the first two is K = 0.190 MJ/m³, to within about 0.016 from the k-points and how they are summed. The order has less symmetry than the crystal, and this is for the domain whose spins are reversed by the shortest step along a and kept by that along b.", "In meV per magnetic atom, the energy along [1 0 −0.08] less that along b is made of +0.087 from spin–orbit coupling in second variation with smearing, −0.007 from removing the smearing and +0.007 from the dipolar fields between the atoms (without a sample's shape). Half the change in each element's spin–orbit energy is Sc −0.007, Fe −0.010, Rh +0.107, Si +0.000. That splits what two elements cause together equally between them, and would add up to the first part if second order were exact.", "Orbital moments are means over a site's atoms, projected on orthogonalised (Löwdin) atomic orbitals, in second variation, and positive where parallel to the atom's spin.", "The dipolar part is summed over the spin density of the run without spin–orbit coupling. It leaves out each atom's field on itself, taking an atom to be all the points that lie nearest to it.", "In its projected form, r²SCAN sees the spin density only along the direction that is being tested, so a tilt of the spins away from that direction has no exchange field.", "The finest k-mesh has 2,304 points. The directions' energies are summed on it by tetrahedra, which have no smearing but converge more slowly with the k-mesh. The density, the spin and orbital moments and the elements' shares have a Gaussian smearing of 0.1 eV. The PAW data and the cutoff, of 561 eV, are the defaults of the DFT code.", "The remaining notes are on the crystal's structure and ground state.", "In its magnetic order, a distortion strains the crystal by up to 0.2% and shifts atoms by up to 0.02 Å, which is averaged out in the structure that is given."]}, "run_times": {"this_property": ["r²SCAN single point (10 atoms, 288 k-points, spin-polarised): 49 s on 4 vCPUs (Intel Xeon).", "NumPy and SciPy, dipolar sum over the spin density: 4 s on 4 vCPUs (Intel Xeon).", "r²SCAN single point with force-theorem magnetic anisotropy, continued from the converged state (10 atoms, 288 k-points, 2,304-point k-mesh for the non-self-consistent bands, spin-polarised): 9.5 min on 4 vCPUs (Intel Xeon).", "Together these used 42 vCPU-minutes."]}}